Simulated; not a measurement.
{"formula": "Rb2NaRhF6", "space_group": "Fm-3m", "property": "Seebeck coefficient against doping and temperature", "of": {"carriers": "holes"}, "method": {"name": "Boltzmann equation at a constant relaxation time, on HSE06's bands with spin–orbit coupling, as our own script fitted them to its levels and r²SCAN's", "program": "The DFT code and BoltzTraP2 26.3.1", "known_error": "In our only tests with gaps over 1 eV in r²SCAN, on three oxides and TiCoSb, whose gaps reach 2.2 eV, it fell short of all 14 measured coefficients, typically by a third."}, "notes": ["BoltzTraP2 interpolated the bands from 30 k-points that symmetry leaves distinct, and misses further points near the edges by about 1 meV.", "Each mass is that of one parabolic band with as many holes and the same conductivity or Seebeck coefficient.", "While one sign of carrier conducts, the coefficient depends on how the relaxation time changes with energy, and not on its length. The second set of values has scattering in proportion to the density of states, which in doped crystals missed measurements by more, nearly always falling short, and sometimes had the wrong sign.", "Doping only moves the Fermi level in the static crystal's bands, which is crude at 10²¹ per cm³. Phonon drag and polarons are left out, and whether the crystal can be so doped or so heated isn't calculated.", "The remaining notes are on the crystal's structure and ground state.", "In our tests on compounds of Rh, Ir, Pd, Pt or Au with oxygen or a halogen, the gap in r²SCAN was typically 30 to 50% narrower than HSE06's, which may itself be too wide."], "caution": "Some of these results are doubtful; see the notes after them.", "values": {"net_doping_per_cm3": [1e+18, 1e+19, 1e+20, 1e+21], "seebeck_coefficient_microvolt_per_K": {"300 K": [811, 613, 414, 212], "600 K": [830, 632, 433, 231], "900 K": [854, 656, 457, 257]}, "seebeck_coefficient_with_scattering_by_density_of_states_microvolt_per_K": {"300 K": [812, 613, 415, 219], "600 K": [845, 647, 448, 248], "900 K": [864, 665, 467, 266]}, "conductivity_over_relaxation_time_1e18_per_ohm_m_s": {"300 K": [0.00089, 0.0089, 0.088, 0.82], "600 K": [0.0005, 0.005, 0.05, 0.47], "900 K": [0.00036, 0.0036, 0.036, 0.34]}, "fermi_level_below_the_valence_band_top_eV": {"300 K": [-0.21, -0.15, -0.09, -0.03], "600 K": [-0.45, -0.33, -0.21, -0.09], "900 K": [-0.7, -0.52, -0.34, -0.16]}, "conductivity_mass_in_electron_masses": {"300 K": [32, 32, 32, 34], "600 K": [56, 56, 56, 60], "900 K": [78, 78, 79, 83]}, "seebeck_mass_in_electron_masses": {"300 K": [12, 12, 12, 11], "600 K": [6.8, 6.8, 6.7, 6.3], "900 K": [5.4, 5.4, 5.4, 5.2]}, "highest_power_factor_over_relaxation_time_1e10_W_per_m_K2_s": {"300 K": 3.7, "600 K": 2.5, "900 K": 2.2}, "doping_at_that_power_factor_per_cm3": {"300 K": 1e+21, "600 K": 1e+21, "900 K": 1e+21}, "seebeck_coefficient_at_that_power_factor_microvolt_per_K": {"300 K": 212, "600 K": 231, "900 K": 257}, "gap_of_these_bands_eV": 4.39}, "structure": {"cell": {"a": 8.467}, "sites": [["Rb", "8c", 0.25, 0.25, 0.25], ["Na", "4a", 0, 0, 0], ["Rh", "4b", 0.5, 0.5, 0.5], ["F", "24e", 0.2653, 0, 0]], "relaxed_in": "r²SCAN", "starting_structure": "a measured one from the Crystallography Open Database"}, "ground_state": {"method": "r²SCAN", "program": "dft", "energy_above_hull_meV_per_atom": 0, "magnetic_order": "none"}, "notes_on_the_results": {"notes": ["The holes are so heavy that they may hop rather than move in bands, which the calculation assumes.", "The bands are r²SCAN's, corrected by a fit to HSE06's own levels at 33 k-points. Near the edges the fit misses a point that is left out of it by about 1 meV, on average.", "The bands have a gap of 4.39 eV, against a gap of 2.50 eV in r²SCAN with spin–orbit coupling.", "Within 0.3 eV of their top, the valence bands have maxima at X (3 valleys) and at X (3 valleys, 0.22 eV lower). Valleys with a barrier of under 15 meV between them count as one.", "The highest power factor is sought among the dopings of 10¹⁷ to 10²¹ per cm³ that give the coefficient the carriers' own sign, and leave the Fermi level within 0.5 eV of the gap. At 300, 600 and 900 K it is still rising at one of those limits."]}, "run_times": {"this_property": ["r²SCAN+SOC single point with band energies, 2 runs (10 atoms, 4×4×4 k-mesh): 5 s (bands at 20 k-points) and 8 s (bands at 34 k-points) on 16 vCPUs.", "r²SCAN+SOC single point with band energies (10 atoms, 4×4×4 k-mesh, bands at 4 k-points): 13 s on 4 vCPUs (Intel Xeon).", "Gaussian-process model of a hybrid's correction to the bands, 3 runs: 1 s each on 4 vCPUs (AMD EPYC), summing to 3 s.", "HSE06+SOC single point with band energies, 2 runs (10 atoms, 3×3×3 k-mesh, light settings): 40 s (bands at 4 k-points) and 1.7 min (bands at 25 k-points) on 16 vCPUs (Intel Xeon).", "BoltzTraP2, band interpolation and Boltzmann transport (10 atoms, 5 bands, 30 irreducible k-points): 4 s on 4 vCPUs (AMD EPYC).", "BoltzTraP2, band interpolation and search for valleys (10 atoms, 5 bands, 30 irreducible k-points): 3 s on 4 vCPUs (AMD EPYC).", "Together these used 43 vCPU-minutes."]}}